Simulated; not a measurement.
{"formula": "Fe2O3", "space_group": "Pbcn", "property": "orbital make-up of the electronic states", "method": {"name": "r²SCAN+U (U = 2.5 eV on Fe), with Löwdin's projections of the states", "program": "our DFT code", "known_error": "In our tests on eleven compounds of Cr to Ni, VASP's U, which acts on other orbitals than our DFT code's, gave the d states 1 to 9 points more of the valence edge, in one made the lowest empty state another band's, and moved the d states' centre up by up to 0.4 eV and the anion's p down by up to 0.6 in the five where those were compared, while another choice of orbitals often changes a share by 10 to 60% of itself."}, "notes": ["Our DFT code projects the states on free atoms' orbitals, made orthogonal by Löwdin's method, and our own script averages over energy, so counts and shares are approximate.", "A shell's centre is the mean energy of the middle 80% of its filled states, over all its element's atoms, and its marks are the means around their 10% and 90% points. Its count includes its share of the bonds, so a formally empty shell has one too.", "What a shell has below the lowest energy that is counted, as in the 2s bands of N, O and F, is left out, so its count can be short.", "Energies are from the valence-band top, and states are counted down to −12 eV. A shell may have gaps between its marks, so its centre is a mean and needn't be a level. Weight in a distant band can pull a mark far out, and the centre too.", "The U lowers the filled states of the shell that it acts on and raises the empty ones, so these figures depend on its size.", "The shares of the highest filled and the lowest empty state are means over any states that are degenerate with them. Those within 0.3 eV can differ, since a flatter band nearby can outweigh that state.", "The rest of the states lies in shells that aren't named, such as most elements' outer s, or in no orbital, as between the atoms. Most metals' empty p shells aren't projected on, so their neighbours' counts and shares take in part of that weight.", "The remaining notes are on the crystal's structure and ground state.", "A real form can lie above another if it is made at high pressure or temperature. DFT can also misrank two forms, as r²SCAN puts rutile above anatase, and hcp Co above bcc.", "In our tests on oxides, the gap in r²SCAN with a U missed measured ones by 0.5 eV on average, and was about as often too wide as too narrow.", "r²SCAN+U can choose the wrong magnetic order, or give one to a crystal that really has none."], "structure": {"cell": {"a": 7.423, "b": 5.07, "c": 5.242}, "sites": [["Fe", "8d", 0.113, 0.2479, 0.0274], ["O", "4c", 0, 0.9527, 0.25], ["O", "8d", 0.1538, 0.393, 0.4001]], "relaxed_in": "r²SCAN+U (U = 2.5 eV on Fe)", "starting_structure": "a calculated one from the Materials Project"}, "values": {"filled_shells": {"Fe 3d": {"electrons_per_atom": 5.7, "centre_eV": -5.79, "lower_mark_eV": -7.2, "upper_mark_eV": -1.9}, "O 2p": {"electrons_per_atom": 5.2, "centre_eV": -3.08, "lower_mark_eV": -6.4, "upper_mark_eV": -0.8}}, "shares_within_0.3_eV_of_the_valence_band_top_percent": {"O 2p": 78, "Fe 3d": 20, "the rest": 2}, "shares_within_0.3_eV_of_the_conduction_band_bottom_percent": {"Fe 3d": 92, "O 2p": 6, "the rest": 2}, "shares_of_the_highest_filled_state_percent": {"O 2p": 82, "Fe 3d": 17, "the rest": 1}, "shares_of_the_lowest_empty_state_percent": {"Fe 3d": 95, "O 2p": 3, "the rest": 2}}, "ground_state": {"method": "r²SCAN+U", "program": "our DFT code", "energy_above_hull_meV_per_atom": 58, "magnetic_order": "antiferromagnetic"}, "notes_on_the_results": {"notes": ["The remaining notes are on the crystal's structure and ground state.", "The crystal lies 58 meV per atom above another structure of this formula, a measured one (COD 2101167) in space group R-3c."]}, "run_times": {"this_property": ["Our DFT code, r²SCAN+U single point with density of states (20 atoms, 100 k-points, 968-point k-mesh for the density of states, spin-polarised): 91 s on 16 vCPUs (Intel Xeon)."]}}